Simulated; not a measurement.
{"property": "binding of a point defect to a dislocation", "host": "GaP", "host_structure": "zinc-blende", "dislocation": "30° Shockley partial", "burgers_vector": "1/6⟨112⟩, 2.23 Å long", "line": "⟨110⟩", "glide_plane": "{111}", "core": "P core", "form": "glide set, with its core atoms paired along the line", "defect": "In in place of Ga", "series": ["Substitutes for Ga, and its vacancy, at the 30° Shockley partial (P core) in GaP, by defect", "In in place of Ga at the dislocations of GaP, by dislocation"], "definition": "The defect's energy in the perfect crystal less that at its best place found at the core, each over the same cell without it, so that a positive value means attraction. The defect is defined by the atoms added and removed, and may take any shape. The main value has the Fermi level at the middle of each method's own gap, and on each side the charge that HSE06 makes stable there, among those found. The cores' own bands keep their filling.", "cell": "A periodic cell of 576 atoms, 15.4 Å long along the line, has two straight dislocations of opposite sign, joined by a ribbon of intrinsic stacking fault. Each lies 19 Å from the nearest other, and the cell was strained to cancel its mean stress, except along the line. The two cores are chemically unlike, and can carry opposite charges, which shifts each one's electrostatic potential. One dislocation takes the defect.", "method": "Plane-wave PAW DFT in our DFT code, at 0 K, with no vibrations or spin–orbit coupling. Every run has a cutoff of 330 eV (the middle of its fade, and below the program's default for many elements) and Gaussian smearing of 0.01 eV. r²SCAN relaxed the structures, at its own lattice. The values in HSE06 and a dielectric-dependent r²SCAN hybrid (10.7% exact exchange, which is 1/ε∞ in r²SCAN) are single points on those. Each supercell's energy follows our DFT code's search for lower electronic states, magnetic ones included. The reference is a perfect supercell of 576 atoms with the same length along the line. Forces are under 0.02 eV/Å, at the k-point (¼, ¼, ¼). Charged cells have Kumagai and Oba's correction, with r²SCAN's static permittivity (a mean of 11.4), and the two cells are aligned by the potential at the atoms farthest from the cores. A charge counts only where our own test finds its carriers bound to the defect, and not spread through the cell or along a core. A carrier that only a hybrid's own relaxation would trap is missed.", "search": "At the core the learned potential PET-MAD made 67 relaxations, from unlike sites and from random leaps. At each charge of the main search another learned potential relaxed 47 starts. DFT relaxed 17 structures: the lowest of those and some sites picked for their strain or bonding, and at other charges its own lowest and some with a bond opened. The perfect crystal was searched likewise, with 3 in DFT.", "known_errors": "This kind of calculation missed its small check against measurements. In Si, r²SCAN binds neutral O 44% and neutral B 90% more strongly than measured, and neutral Au 53% more weakly, though measurements average over sites. A weaker check of sites, mostly against images of nitride alloys, passed with 9 of 10: in eight cases in GaN, AlN and diamond (four from one experiment) r²SCAN puts the solute on the observed side of the core, as its size alone would, and in GaN it picks the dislocation that gathers more Al, but not the one that gathers more Mg. Binding energies in other hosts, and the charge levels, are unchecked. In 15 repeats, a cell with 1.8 times the atoms changed r²SCAN's binding by 0.025 eV (3%) on average, and by up to 0.08 eV (20%) for a charged dopant in GaAs. In 5, a longer line changed it by 0.016 eV (1%) on average. In 29 random cases, two searches from different seeds, one twice as wide and neither with exchanges of atoms, gave main values within 0.05 eV in 25. For a vacancy and an interstitial in SiC they differed by 0.6 and 0.7 eV (19 and 66%). In 6 cases the energy at some charge differed by over 0.1 eV, so the other charges and the levels are less sure. On 67 bindings in 14 semiconductors, r²SCAN in VASP differed by 0.024 eV (2%) on average, and at most by 0.18 eV (43%), for Cu in InP. That leaves out five in which VASP ended in another spin state, and those in which it gave no value. In 58 tests of r²SCAN, PBEsol and RPBE on small cells, these settings gave forces within 0.5% of those at 600 eV with the default cores.", "charge": {"at_the_core": 0, "in_the_perfect_crystal": 0}, "binding_energy_eV": {"r²SCAN": 0.26, "HSE06": 0.25, "dielectric-dependent r²SCAN hybrid": 0.27}, "by_charge": {"+2": {"r²SCAN at the core": "changes the other dislocation's bonds, probably by passing carriers to it", "r²SCAN in the perfect crystal": "leaves holes in a band"}, "0": {"r²SCAN at the core": "4 P at 2.49–2.58 Å, 0.0 μB", "r²SCAN in the perfect crystal": "4 P at 2.50 Å, 0.0 μB", "binding_eV": {"r²SCAN": 0.26, "HSE06": 0.25}}, "−2": {"r²SCAN at the core": "4 P at 2.49–2.58 Å, 0.0 μB, but not stable while the clean core is neutral, so the core itself may hold these carriers", "r²SCAN in the perfect crystal": "leaves electrons in a band"}}, "charge_levels": {"about": "Transitions between the charges that count, in eV above the perfect crystal's valence edge, so with no shallow, hydrogen-like ones. HSE06 has only the charges that r²SCAN makes stable in or near its gap, at the core or in the crystal. The core's are given only within the window in which the clean core stays neutral, as judged by the clean array's bands and by opening a bond to trap two carriers.", "r²SCAN": {"crystal's_gap": 1.85, "in_the_perfect_crystal": "none found", "window": [0.29, 1.0], "at_the_core": "none found", "binding_eV_with_the_Fermi_level_at_the_window's_ends": [0.26]}, "HSE06": {"crystal's_gap": 2.23, "in_the_perfect_crystal": "none found", "window": [0.36, 1.34], "at_the_core": "none found", "binding_eV_with_the_Fermi_level_at_the_window's_ends": [0.25]}}, "by_place": {"about": "r²SCAN's binding at each unlike place that it relaxed, with the charge 0 there and in the perfect crystal. It leaves out 1 where the defect didn't hold that charge or the other dislocation changed, which may be lower.", "columns": ["x from the core's middle (Å)", "y", "the clean site's volume (% over the crystal's)", "nearest atoms", "binding (eV)"], "rows": [[0.4, 3.2, 5.7, "4 P at 2.49–2.58 Å", 0.26], [-2.2, 0.2, 8.9, "4 P at 2.52–2.58 Å", 0.26], [1.8, 0.2, 9.5, "4 P at 2.52–2.59 Å", 0.25], [-8.6, 9.7, 0.2, "4 P at 2.50–2.51 Å", 0.01, "between the dislocations"], [2.0, 0.2, -0.3, "4 P at 2.49–2.52 Å", -0.04], [0.9, -6.3, -2.9, "4 P at 2.47–2.49 Å", -0.18]]}, "structures_in_r²SCAN": {"about": "Of the main states. Atoms are given in Å from the guest, with z along the line, and at the core y normal to {111}. The crystal's nearest neighbours are 2.36 Å apart. A Löwdin charge depends on its basis, and suits only a comparison of the two places.", "clean_core": {"period_ang": 7.71, "in_7.71_ang_of_line": {"rings_of_3_4_5_or_7_atoms": {"5": 3}, "atoms_without_their_four_usual_neighbours": {"P bonded to 3 Ga and 1 P": 2}}, "shortest_and_longest_bonds_ang": {"Ga–P": [2.31, 2.46], "P–P": [2.26, 2.26]}, "least_and_greatest_bond_angle_deg": [90, 126]}, "at_the_core": {"ang_from_the_core's_middle": 3.3, "side": "away from the extra half-plane (stretched)", "clean_site's_Voronoi_volume_percent_over_the_crystal's": 5.7, "clean_site's_neighbours": {"P": 4}, "nearest_atoms": "4 P at 2.49–2.58 Å", "ang_off_its_site": 0.04, "host_atoms_that_moved_over_0.3_bonds": 0, "Lowdin_charge_e": 0.33, "moment_added_to_the_cell_muB": 0.0, "atoms": ["In 0.00 0.00 0.00", "P 1.28 -0.78 -1.99", "P 0.01 2.54 -0.06", "P -2.41 -0.76 -0.41", "P 1.26 -0.80 2.11", "Ga 1.55 -3.08 -1.54", "Ga -3.46 0.10 1.55", "Ga 0.00 0.03 3.87", "Ga -0.01 0.03 -3.90", "Ga 3.47 0.10 -1.80", "Ga -1.13 3.27 1.84", "Ga 2.26 3.27 0.04", "Ga -1.14 3.27 -2.04", "Ga 3.47 0.08 2.11", "Ga -2.60 -3.07 -0.90", "Ga -3.48 0.12 -2.33", "P -2.30 -0.69 3.48"]}, "in_the_perfect_crystal": {"nearest_atoms": "4 P at 2.50 Å", "ang_off_its_site": 0.0, "host_atoms_that_moved_over_0.3_bonds": 0, "Lowdin_charge_e": 0.32, "moment_added_to_the_cell_muB": 0.0, "relaxation_volume_from_the_cell's_pressure_ang3": 10.0, "atoms": ["In 0.00 0.00 0.00", "P 1.18 -0.84 -2.04", "P 1.18 -0.84 2.04", "P 0.00 2.50 0.00", "P -2.36 -0.84 0.00", "Ga 0.00 0.00 -3.89", "Ga 0.00 0.00 3.89", "Ga 2.25 3.18 0.00", "Ga -1.12 3.18 1.95", "Ga -3.38 0.00 1.95", "Ga -3.38 0.00 -1.95", "Ga -2.25 -3.18 0.00", "Ga -1.12 3.18 -1.95", "Ga 3.37 0.00 -1.95", "Ga 3.37 0.00 1.95", "Ga 1.13 -3.18 -1.95", "Ga 1.13 -3.18 1.95"]}}, "run_times": ["r²SCAN relaxation of the host alone in the dipole's cell, with a search for lower electronic states, in our DFT code (576 atoms): 46 s on one H200.", "a search of a defect's sites and shapes, with the learned potential PET-MAD, 2 runs (576 atoms): 252 to 263 s each on 16 vCPUs (Intel Xeon).", "r²SCAN relaxation of the defect in the dipole's cell, with a search for lower electronic states, in our DFT code, 17 runs (576 atoms): 42 to 71 s each on one H100.", "relaxations with a learned potential, and not DFT, 6 runs (576 atoms): 3 to 7 s each on one shared H100.", "r²SCAN relaxation of the host after the guest has left, in the dipole's cell, with a search for lower electronic states, in our DFT code (576 atoms): 69 s on one H100.", "HSE06 single point of the defect in the dipole's cell, with a search for lower electronic states, in our DFT code, 2 runs (576 atoms): 88 to 89 s each on one H100.", "HSE06 single point of the host alone in the dipole's cell, with a search for lower electronic states, in our DFT code (576 atoms): 86 s on one H100.", "r²SCAN relaxation of carriers that the clean core traps, in the dipole's cell, with a search for lower electronic states, in our DFT code, 2 runs (576 atoms): 45 to 58 s each on one H200.", "HSE06 single point of carriers that the clean core traps, in the dipole's cell, with a search for lower electronic states, in our DFT code (576 atoms): 82 s on one H200.", "dielectric-dependent r²SCAN hybrid single point of the defect in the dipole's cell, with a search for lower electronic states, in our DFT code (576 atoms): 116 s on one H100.", "dielectric-dependent r²SCAN hybrid single point of the host alone in the dipole's cell, with a search for lower electronic states, in our DFT code (576 atoms): 116 s on one H200.", "r²SCAN relaxation of the host alone in the perfect supercell, with a search for lower electronic states, in our DFT code (576 atoms): 35 s on one H200.", "r²SCAN relaxation of the defect in the perfect supercell, with a search for lower electronic states, in our DFT code, 3 runs (576 atoms): 41 to 51 s each on one H100.", "HSE06 single point of the defect in the perfect supercell, with a search for lower electronic states, in our DFT code (576 atoms): 90 s on one H100.", "HSE06 single point of the host alone in the perfect supercell, with a search for lower electronic states, in our DFT code (576 atoms): 79 s on one H200.", "dielectric-dependent r²SCAN hybrid single point of the defect in the perfect supercell, with a search for lower electronic states, in our DFT code (576 atoms): 122 s on one H100.", "dielectric-dependent r²SCAN hybrid single point of the host alone in the perfect supercell, with a search for lower electronic states, in our DFT code (576 atoms): 112 s on one H200."]}